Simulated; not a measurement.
{"formula": "CaTi4O9", "space_group": "P4/n", "property": "Seebeck coefficient against doping and temperature", "of": {"carriers": "holes"}, "method": {"name": "Boltzmann equation at a constant relaxation time, on r²SCAN's bands with spin–orbit coupling", "program": "The DFT code and BoltzTraP2 26.3.1", "known_error": "In our only tests with gaps over 1 eV in r²SCAN, on three oxides and TiCoSb, whose gaps reach 2.2 eV, it fell short of all 14 measured coefficients, typically by a third. Our checks add no k-points between the lines that a note describes, so a value can occasionally be off by several times what they show, above all where many bands cross near an edge, as in a supercell."}, "notes": ["Each mass is that of one parabolic band with as many holes and the same conductivity or Seebeck coefficient.", "The values without an axis are for grains of all orientations side by side.", "While one sign of carrier conducts, the coefficient depends on how the relaxation time changes with energy, and not on its length. The second set of values has scattering in proportion to the density of states, which in doped crystals missed measurements by more, nearly always falling short, and sometimes had the wrong sign.", "Doping only moves the Fermi level in the static crystal's bands, which is crude at 10²¹ per cm³. Phonon drag and polarons are left out, and whether the crystal can be so doped or so heated isn't calculated.", "The remaining notes are on the crystal's structure and ground state.", "In a wide-gap oxide of Ti, V, Nb, Ta, Mo or W, the gap in r²SCAN is typically 0 to 15% below the measured edge of absorption, by our tests."], "caution": "Some of these results are doubtful; see the notes after them.", "values": {"net_doping_per_cm3": [1e+18, 1e+19, 1e+20, 1e+21], "seebeck_coefficient_microvolt_per_K": {"300 K": [772, 573, 376, 182], "600 K": [825, 626, 428, 229], "900 K": [846, 648, 449, 249]}, "seebeck_coefficient_with_scattering_by_density_of_states_microvolt_per_K": {"300 K": [724, 526, 330, 148], "600 K": [798, 600, 402, 206], "900 K": [831, 632, 434, 236]}, "seebeck_coefficient_by_axis_microvolt_per_K": {"a": {"300 K": [768, 570, 372, 178], "600 K": [817, 618, 420, 220], "900 K": [837, 638, 440, 239]}, "c": {"300 K": [828, 630, 433, 248], "600 K": [899, 701, 502, 302], "900 K": [908, 710, 511, 310]}}, "conductivity_over_relaxation_time_1e18_per_ohm_m_s": {"300 K": [0.0059, 0.059, 0.59, 5.7], "600 K": [0.0047, 0.047, 0.47, 4.5], "900 K": [0.0037, 0.037, 0.37, 3.5]}, "conductivity_over_relaxation_time_by_axis_1e18_per_ohm_m_s": {"a": {"300 K": [0.0084, 0.084, 0.83, 8.1], "600 K": [0.0064, 0.064, 0.63, 6.0], "900 K": [0.0048, 0.048, 0.48, 4.5]}, "c": {"300 K": [0.00097, 0.0097, 0.098, 1.1], "600 K": [0.0014, 0.014, 0.14, 1.5], "900 K": [0.0015, 0.015, 0.15, 1.5]}}, "fermi_level_below_the_valence_band_top_eV": {"300 K": [-0.17, -0.11, -0.05, 0.02], "600 K": [-0.39, -0.27, -0.15, -0.02], "900 K": [-0.63, -0.45, -0.27, -0.09]}, "conductivity_mass_in_electron_masses": {"300 K": [4.8, 4.8, 4.8, 4.9], "600 K": [6.0, 6.0, 6.0, 6.3], "900 K": [7.6, 7.6, 7.7, 8.0]}, "seebeck_mass_in_electron_masses": {"300 K": [8.6, 8.6, 8.6, 8.2], "600 K": [6.5, 6.5, 6.5, 6.1], "900 K": [5.1, 5.1, 5.1, 4.8]}, "highest_power_factor_over_relaxation_time_1e10_W_per_m_K2_s": {"300 K": 19, "600 K": 24, "900 K": 22}, "doping_at_that_power_factor_per_cm3": {"300 K": 1e+21, "600 K": 1e+21, "900 K": 1e+21}, "seebeck_coefficient_at_that_power_factor_microvolt_per_K": {"300 K": 182, "600 K": 229, "900 K": 249}, "gap_of_these_bands_eV": 3.02}, "structure": {"origin_choice": 2, "cell": {"a": 8.44, "c": 4.784}, "sites": [["Ca", "2c", 0.25, 0.25, 0.3318], ["Ti", "8g", 0.0384, 0.657, 0.1445], ["O", "2a", 0.25, 0.75, 0], ["O", "8g", -0.0028, 0.3235, 0.515], ["O", "8g", 0.0434, 0.1452, 0.0067]], "relaxed_in": "r²SCAN", "starting_structure": "a calculated one from the Materials Project"}, "ground_state": {"method": "r²SCAN", "program": "dft", "energy_above_hull_meV_per_atom": 114, "magnetic_order": "none"}, "notes_on_the_results": {"notes": ["The bands have a gap of 3.02 eV, against a gap of 3.03 eV without spin–orbit coupling.", "Within 0.3 eV of their top, the valence bands have maxima at Z (one valley), at Z (one valley, 0.02 eV lower) and at R (2 valleys, 0.09 eV lower). Valleys with a barrier of under 15 meV between them count as one. Where two bands cross, the interpolation can make the crossing look like a valley.", "The sums count the calculated bands' states within 1.2 eV of the band edges, with BoltzTraP2's limit on the Fermi function's argument (fd._FD_XMAX) set to 60. For the second set, our script finds the mean squared velocity at each energy in bins of 0.005 meV, on up to eight randomly shifted k-meshes.", "BoltzTraP2 interpolated the bands from 432 k-points that symmetry leaves distinct, and misses further points near the edges by about 1 meV. The crystal's lattice planes lie up to 8.4 Å apart, so each k-point near a band edge was put on a line of 16 across the zone, at right angles to those planes. As a check, the sums were repeated with lines of half as many, with other random shifts. That changes the given tables of Seebeck coefficients and conductivities by 3% or less, with a coefficient's size taken as at least 86 μV/K and at most 500.", "The highest power factor is sought among the dopings of 10¹⁷ to 10²¹ per cm³ that give the coefficient the carriers' own sign, and leave the Fermi level within 0.5 eV of the gap. At 300, 600 and 900 K it is still rising at one of those limits.", "The remaining notes are on the crystal's structure and ground state.", "Another structure of this formula, one built by analogy in space group Pmmn, lies 83 meV per atom below the crystal."]}, "run_times": {"this_property": ["r²SCAN+SOC single point with band energies, 2 runs (28 atoms, 24 k-points): 19 s (bands at 26 k-points) and 61 s (bands at 92 k-points) on 16 vCPUs (AMD EPYC).", "r²SCAN+SOC single point with band energies, 2 runs (28 atoms, 24 k-points, bands at 172 k-points): 99 s to 5.4 min each on 16 vCPUs (Intel Xeon).", "BoltzTraP2, band interpolation and Boltzmann transport, 2 runs (28 atoms, 24 bands): 31 s (152 irreducible k-points) and 32 s (432 irreducible k-points) on 4 vCPUs (AMD EPYC).", "BoltzTraP2, band interpolation and search for valleys (28 atoms, 24 bands, 94 irreducible k-points): 2 s on 4 vCPUs (AMD EPYC).", "Together these used 2.3 vCPU-hours."]}}